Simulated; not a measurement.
{"formula": "MoNi6Al", "space_group": "P4/mmm", "property": "plasma frequency and Fermi velocity", "method": {"name": "r²SCAN", "program": "The DFT code and BoltzTraP2 26.3.1", "known_error": "In our tests on 28 metals, its plasma frequencies missed the measured ones by 13% in the median and were mostly too high, most of all in the magnets Fe and FeSn, at 1.7 and 2.6 times the measured."}, "notes": ["BoltzTraP2 interpolated the bands from 500 irreducible k-points. The sums over the Fermi surface are at 300 K, without spin–orbit coupling. The plasma frequency is Drude's, unscreened. All electrons are taken to have one mean free path λ, which isn't calculated. Correlations that make electrons heavier are left out."], "values": {"plasma_frequency_eV": 2.77, "rms_fermi_velocity_1e5_m_per_s": 1.96, "resistivity_times_mean_free_path_1e-16_ohm_m2": 15.0, "lowest_plasma_frequency_eV": 2.23, "highest_plasma_frequency_eV": 3.01, "resistivity_times_mean_free_path_along_best_axis_1e-16_ohm_m2": 12.2, "resistivity_times_mean_free_path_along_worst_axis_1e-16_ohm_m2": 28.6}, "structure": {"cell": {"a": 3.561, "c": 7.109}, "sites": [["Mo", "1a", 0, 0, 0], ["Ni", "1c", 0.5, 0.5, 0], ["Ni", "1d", 0.5, 0.5, 0.5], ["Ni", "4i", 0, 0.5, 0.2502], ["Al", "1b", 0, 0, 0.5]], "relaxed_in": "r²SCAN", "starting_structure": "a calculated one from the Alexandria database"}, "ground_state": {"method": "r²SCAN", "program": "dft", "energy_above_hull_meV_per_atom": 24, "magnetic_order": "none"}, "notes_on_the_results": {"notes": ["The plasma frequency is 3.01 eV in the ab plane and 2.23 along c, with a root mean square of 2.77. On their own k-mesh, these sums have 0.86 states per eV and atom at the Fermi level.", "The resistivity times λ is 12.2 × 10⁻¹⁶ Ω m² in the ab plane and 28.6 along c, with a harmonic mean of 15.0."]}, "run_times": {"this_property": ["r²SCAN single point with band energies, 2 runs (8 atoms, 486 k-points): 15 s (bands at 90 k-points) and 21 s (bands at 216 k-points) on 4 vCPUs (AMD EPYC).", "r²SCAN single point with band energies, 3 runs (8 atoms, 486 k-points): from 10 s (bands at 320 k-points) to 13 s (bands at 500 k-points) on 16 vCPUs (AMD EPYC), summing to 34 s.", "BoltzTraP2, band interpolation and Boltzmann transport, 3 runs (8 atoms): from 4 s (9 bands, 90 irreducible k-points) to 5 s (10 bands, 500 irreducible k-points) on 4 vCPUs (AMD EPYC), summing to 13 s.", "Together these used 12 vCPU-minutes."]}}